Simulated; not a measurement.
{"molecule": "Al(tBu)Cl2", "what": "The cross section and rate for the ionisation of (tert-butyl)dichloroaluminium by electrons, with its polarisability, in the gas", "formula": "C4H9AlCl2", "ligands": {"tBu": "tert-butyl"}, "about": "Each species is calculated as one molecule in vacuum, in its lowest form found. Molecules are chosen to fill series, and some have never been made.", "series": ["The ions of M(tBu)Cl2, in the gas", "The ions of AlCl2X, in the gas", "The ions of Al(tBu)X2, in the gas", "The ions of Al(tBu)₃₋ₙClₙ, in the gas", "The ions of Al(tBu)Clₙ, in the gas"], "method": {"structure": "The lowest form found of the neutral, a singlet, from starts that the learned potential OrbMol-v2 proposed. It was relaxed in ωB97X-D3(BJ), in PySCF.", "cross_section": "The binary-encounter-Bethe (BEB) model of Kim and Rudd (Phys. Rev. A 50, 3954), a formula with no fitted constant, on the binding and kinetic energies of Hartree–Fock orbitals from PySCF 2.15.1. Those are in def2-TZVP. The level with the largest share (98%) of the orbital that ωB97X-D3(BJ)'s ion lacks is moved to ωB97M-V's vertical ionisation energy, as is any that lies above that, and the others keep Hartree–Fock's energies, which are often too deep. The rates depend strongly on those levels, so they're rougher than the peak. It's the total over all the ions that a collision gives, but leaves out excitation followed by autoionisation. Orbitals of like energies are listed together. Atoms beyond Ne have that basis uncontracted, and SBKJC core potentials, after Huo and Kim (Chem. Phys. Lett. 319, 576). Ionisation from those cores is left out.", "on_G₀W₀'s_levels": "The same sum, on ωB97X-D3(BJ)'s orbitals in that basis, with their binding energies from PySCF's G₀W₀ (density-fitted, by analytic continuation), and with no level moved. Each estimates a band of the photoelectron spectrum, without spin–orbit coupling, though beyond about 20 eV a real band often breaks up into satellites. Levels that DFT puts deeper than 40 eV only keep DFT's energies, and are marked so. A level's make-up is Löwdin's, in the free atoms' orbitals.", "dipole_and_polarisability": "ωB97M-V without its VV10 term, in PySCF, with all electrons in x2c-TZVPPall and diffuse functions. The polarisability is the electronic part alone, from the dipole in small static fields."}, "checks_against_measurements": ["On 13 measured peak cross sections of main-group molecules (etchants, CO2 and halides of Si, Ga, Ge and Sn), BEB on Hartree–Fock's levels is off by a mean of 1.54 Å² (20.6%), and it misses the limits that were set beforehand (20% in values, 50% in their differences, and 85% of those with the right sign). Its mean signed error is -9.8%, and its largest is 3.71 Å². Its differences between related molecules are 38% off, and 10 of the 11 that are clearly not zero have the right sign. On those 13, BEB on G₀W₀'s levels is off by 22.7%, and misses the limits too. On 7 more (alcohols, oxides of nitrogen and C2H2), which are too few to judge, the two are off by 12.5% and 20.6%, or 16.1% and 19.5% with a rough value for SiMe4.", "The rates, and the cross sections away from the peak, aren't checked.", "On 240 measured photoelectron bands up to 20 eV, of 50 small closed-shell molecules with no metal (matched in order), G₀W₀ is off by a mean of 0.24 eV (1.6%) and at most 1.0 eV, which passes the limit of 3% that was set beforehand. On 58 measured first bands of closed shells, many with heavy atoms, G₀W₀ is off by a mean of 0.15 eV (1.3%) and at most 0.5 eV, which passes the limit of 3% that was set beforehand. Radicals' aren't checked.", "On 16 measured polarisabilities (of hydrides, halides, three metallocenes and OsO4), ωB97M-V is off by a mean of 0.31 Å³ (3.6%), which passes the limit of 6% that was set beforehand, as do its trends. It had no case like this one, so this counts as unchecked."], "vertical_ionisation_energy_eV": {"ωB97M-V": 9.62, "PBE0-D3(BJ)": 9.41, "r²SCAN-D4": 9.22, "B2GP-PLYP-D3(BJ)": 9.59, "CCSD(T)": 9.71}, "Hartree–Fock_orbitals_[binding_eV,kinetic_eV,electrons]": [[10.5, 29.5, 2, "moved to the ionisation energy"], [12.4, 24.0, 2], [12.7, 22.8, 2], [13.0, 33.5, 4], [13.1, 22.0, 4], [14.0, 23.6, 2], [14.3, 28.2, 2], [14.9, 26.2, 4], [15.5, 20.5, 2], [16.4, 25.6, 4], [17.4, 21.8, 2], [20.6, 33.5, 2], [25.5, 34.5, 4], [29.3, 14.7, 2], [29.4, 26.0, 2], [29.8, 21.7, 2], [305.6, 435.9, 8]], "BEB_cross_section_Å²": {"10 eV": 0.0565, "12 eV": 0.37, "15 eV": 1.95, "20 eV": 6.48, "30 eV": 12.9, "50 eV": 18.1, "70 eV": 19.1, "100 eV": 18.4, "200 eV": 14.3, "500 eV": 8.27, "1000 eV": 4.97}, "its_peak": {"eV": 72, "Å²": 19.1}, "BEB_rate_coefficient_for_Maxwellian_electrons_m³_per_s": {"kT = 2 eV": {"value": 3.2e-16, "with_the_methods'_highest_and_lowest_ionisation_energies": [3.1e-16, 3.6e-16]}, "kT = 3 eV": {"value": 3e-15, "with_the_methods'_highest_and_lowest_ionisation_energies": [2.9e-15, 3.2e-15]}, "kT = 5 eV": {"value": 2.2e-14, "with_the_methods'_highest_and_lowest_ionisation_energies": [2.2e-14, 2.3e-14]}, "kT = 10 eV": {"value": 1.3e-13, "with_the_methods'_highest_and_lowest_ionisation_energies": [1.3e-13, 1.3e-13]}}, "on_G₀W₀'s_levels": {"G₀W₀_levels_[binding_eV,kinetic_eV,electrons,make-up]": [[9.9, 30.1, 2, "55% C 2p"], [11.8, 24.3, 2, "96% Cl 3p"], [12.1, 23.1, 2, "97% Cl 3p"], [12.2, 34.1, 4, "72% C 2p, 21% H 1s"], [12.5, 22.0, 4, "84% Cl 3p"], [13.3, 24.2, 2, "79% Cl 3p"], [13.5, 28.8, 2, "55% C 2p, 41% H 1s"], [14.1, 26.4, 4, "57% C 2p, 34% H 1s"], [14.7, 20.6, 2, "66% Cl 3p"], [15.4, 26.2, 4, "68% C 2p, 27% H 1s"], [16.2, 22.1, 2, "62% C 2p"], [18.4, 34.0, 2, "39% C 2p, 30% C 2s"], [22.6, 35.4, 4, "48% C 2s, 33% H 1s"], [24.8, 15.1, 2, "84% Cl 3s"], [25.2, 29.7, 2, "46% C 2s, 23% Cl 3s"], [25.3, 18.5, 2, "62% Cl 3s"], [279.7, 435.5, 8, "99% C 1s", "DFT's"]], "BEB_cross_section_Å²": {"10 eV": 0.0108, "12 eV": 0.318, "15 eV": 2.63, "20 eV": 7.8, "30 eV": 14.9, "50 eV": 20.3, "70 eV": 21.1, "100 eV": 20.2, "200 eV": 15.6, "500 eV": 8.95, "1000 eV": 5.37}, "its_peak": {"eV": 69, "Å²": 21.2}, "BEB_rate_coefficient_for_Maxwellian_electrons_m³_per_s": {"kT = 2 eV": 3.8e-16, "kT = 3 eV": 3.6e-15, "kT = 5 eV": 2.7e-14, "kT = 10 eV": 1.5e-13}, "agreement": "Its first level, at 9.92 eV, is 3% above ωB97M-V's vertical ionisation energy. Its peak is 11% above that on Hartree–Fock's levels, and its rate at kT = 3 eV is 22% above theirs."}, "in_ωB97M-V": {"dipole_moment_D": 2.14, "mean_polarisability_Å³": 15.2}, "atoms_in_ωB97X-D3(BJ)_Å": "Al 0.000 0.000 0.000; C -2.821 0.428 0.016; C -1.509 1.223 -0.083; C -1.384 2.157 1.137; C -1.476 2.046 -1.378; H -2.964 -0.245 -0.847; H -3.686 1.117 0.039; H -2.863 -0.188 0.929; H -0.460 2.759 1.108; H -2.232 2.866 1.165; H -1.395 1.598 2.089; H -1.567 1.410 -2.273; H -0.541 2.620 -1.478; H -2.315 2.767 -1.397; Cl 1.659 0.164 -1.260; Cl 0.056 -1.519 1.435", "run_times": ["ωB97X-D3(BJ) relaxations of a neutral species, with its vibrations, and its single points in four functionals and with spin–orbit coupling, and its ions at that structure, its Hartree–Fock orbitals and its dipole in small fields, in PySCF (16 atoms): 640 s on 8 vCPUs (AMD EPYC).", "ωB97X-D3(BJ) single points of a neutral and its cation, with the neutral's Hartree–Fock orbitals and G0W0 levels, in PySCF (16 atoms): 194 s on 8 vCPUs (AMD EPYC)."]}